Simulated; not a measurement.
{"formula": "Cs6MgBr8", "space_group": "Fm-3m", "property": "refractive index and optical absorption", "method": {"name": "r²SCAN+rVV10 by independent particles, moved to HSE06's gap, without excitons, local fields, phonons or spin–orbit coupling", "program": "dft", "known_error": "In our tests on 54 crystals with direct gaps over 1.2 eV, it missed the refractive index measured below the gap by 3% on average, while Abbe numbers were about a quarter too high, and absorption near the edge was often only half the measured."}, "notes": ["The onsets rest on HSE06's gap, which is too narrow in such halides, and leave out excitons, which lower a real edge and so take back part of that error. In our tests on five, that gap lay from 1.5 eV under the measured edge of absorption to 0.3 above it.", "The remaining notes are on the crystal's structure and ground state.", "The gap of a halide in r²SCAN+rVV10 is typically 25 to 35% too narrow, by our tests."], "caution": "Some of these results are doubtful; see the notes after them.", "values": {"refractive_index_at_long_wavelengths": 1.6, "electronic_permittivity": 2.57, "refractive_index_at_589_nm": 1.63, "abbe_number": 37, "onset_of_direct_absorption_at_1_per_μm_eV": 5.0, "onset_above_band_gap_eV": 0.12, "onset_of_direct_absorption_at_10_per_μm_eV": 6.3, "direct_absorption_at_589_nm_per_μm": 0, "efficiency_of_an_ideal_solar_cell_0.5_μm_thick_by_direct_absorption_percent": 0.0}, "structure": {"cell": {"a": 14.122}, "sites": [["Cs", "24d", 0, 0.25, 0.25], ["Mg", "4a", 0, 0, 0], ["Br", "8c", 0.25, 0.25, 0.25], ["Br", "24e", 0.1944, 0, 0]], "relaxed_in": "r²SCAN+rVV10", "starting_structure": "a calculated one, made by putting other elements into a structure from the Materials Project or the Crystallography Open Database and relaxing it with the learned potential PET-OMat"}, "ground_state": {"method": "r²SCAN+rVV10", "program": "dft", "energy_above_hull_meV_per_atom": 78, "magnetic_order": "none"}, "notes_on_the_results": {"notes": ["Every transition is moved up by 0.65 eV, which makes the least direct gap 4.98 eV, as in HSE06. The band gap in HSE06 is 4.88 eV, and without phonons nothing is absorbed between the two.", "The transition across r²SCAN+rVV10's least direct gap, at Γ, is allowed: its Kane energy 2|p|²/m is 2.80 eV, as a mean over polarisations. That is summed over the 3 transitions within about 0.03 eV of the lowest.", "Up to 12 eV, the mean ε₂, smoothed by 0.1 eV, has peaks of 3.6 at 8.1 eV, 2.9 at 9.5 eV, 2.9 at 10.4 eV and 2.9 at 11.0 eV.", "Spin–orbit coupling, which is left out, narrows the least direct gap by 0.17 eV, and may move the onsets by as much."]}, "run_times": {"this_property": ["HSE06 single point with band energies (15 atoms, 2×2×2 k-mesh, bands at 1 k-point): 10 s on 16 vCPUs (Intel Xeon).", "r²SCAN+rVV10 single point with independent-particle optics (15 atoms, 3×3×3 k-mesh, 175 bands, k·p interpolation between the k-points): 58 s on 4 vCPUs (Intel Xeon).", "r²SCAN+rVV10 single point with independent-particle optics (15 atoms, 3×3×3 k-mesh, 1 k-point for the optics, 51 empty bands): 50 s on 4 vCPUs (Intel Xeon).", "Together these used 9.9 vCPU-minutes."]}}